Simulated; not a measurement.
{"formula": "Zr2Ni2Si3", "space_group": "Cmcm", "property": "optical response and colour of a metal", "method": {"name": "r²SCAN", "program": "dft", "known_error": "In our tests on 21 metals, its reflectance near 633 nm missed the measured one by 4 percentage points in the median, but by 19 to 28 in copper, TiN and AuAl₂, and in an earlier test by 38 in VN."}, "notes": ["The spectrum is that of independent particles, without local fields or spin–orbit coupling. The free electrons' damping isn't calculated, but taken as 0.1 eV. The transitions between bands are smeared by 0.1 eV, and their lifetimes, which would smooth peaks and dips, are left out.", "A reflectance is a flat surface's at normal incidence, and the colour is that of its mirror reflection in daylight. They and ε are means over polarisations. The film is free-standing and has that mean ε, and the sunlight is AM1.5G. The sphere is far smaller than the wavelength, and a value for a range is a mean over photon energy.", "The lowest plasmon is taken as the first energy at which ε₁ rises through zero with an ε₂ under 2, or under 5 if that zero is sharp. The strongest peak of energy loss can lie far higher. Over 8 eV ε₁ often grazes zero, so the plasmon can be many eV wide, and another zero could have counted. Its energy hasn't been tested against measurement."], "values": {"unscreened_plasma_energy_of_free_electrons_eV": 2.23, "least_unscreened_plasma_energy_over_polarisations_eV": 1.6, "polarisation_of_plasmon_and_onset": "along c", "lowest_plasmon_eV": 18.4, "interband_onset_eV": null, "reflectance_percent": {"450 nm": 47, "550 nm": 52, "633 nm": 54, "650 nm": 54}, "permittivity_at_633_nm": {"ε1": 3.7, "ε2": 23}, "interband_ε2": {"0.5 eV": 63, "0.75 eV": 41, "1 eV": 29, "1.25 eV": 29, "1.5 eV": 27, "2 eV": 22, "3 eV": 14, "5 eV": 12}, "colour_CIELAB": {"L*": 77, "a*": 0, "b*": 5, "C*": 5}, "sunlight_absorbed_by_an_opaque_piece_percent": 46, "daylight_through_a_10_nm_film_percent": 22, "width_of_hyperbolic_range_eV": 0.0, "absorption_of_a_small_sphere_in_water_um2_per_um3": {"400 to 700 nm": 13, "700 to 1350 nm": 4.4}, "mean_interband_ε2_from_800_to_2500_nm": 35}, "structure": {"cell": {"a": 3.863, "b": 16.564, "c": 6.412}, "sites": [["Zr", "4c", 0, 0.0517, 0.25], ["Zr", "4c", 0, 0.8447, 0.25], ["Ni", "8f", 0, 0.3063, 0.554], ["Si", "4c", 0, 0.2218, 0.25], ["Si", "8f", 0, 0.4347, 0.0627]], "relaxed_in": "r²SCAN", "starting_structure": "a calculated one from the Alexandria database"}, "ground_state": {"method": "r²SCAN", "program": "dft", "energy_above_hull_meV_per_atom": 48, "magnetic_order": "none"}, "notes_on_the_results": {"notes": ["The free electrons' plasma energy is 2.23 eV (2.5 along a, 1.6 along b and 2.5 along c). The plasmon is given for light polarised along c, where the crystal conducts best. That polarisation's ε₁ first rises through zero at 0.74 eV, but with an ε₂ of 28 that is too damped to count as a plasmon. The lowest zero that is sharp, or has little loss, is the plasmon at 18.40 eV.", "For light polarised along c, the ε₂ of the transitions between bands is already over 1 at 0.3 eV, the lowest energy that is looked at, so no onset is given. A clear window, in which it stays under 1 just above the plasmon, is looked for only where the plasmon lies under 5 eV.", "At 633 nm, depending on the polarisation, it reflects 53% along a, 53% along b and 55% along c, a contrast of 3 points by the unrounded values.", "The absorption of a small sphere of it in water has no strong, clear peak between 0.5 and 5 eV, but rises to 42 μm² per μm³ by 5 eV. The sphere's plasmon needs ε₁ near −3.5 and a small ε₂.", "From 4.12 eV to 4.69 eV, ε₁ is negative for one polarisation and positive for another, and that is the widest of several such stretches. But to count as hyperbolic it has to be larger in size than ε₂ in both, and no such range is 0.05 eV wide. Within that stretch it comes nearest at 4.32 eV, where ε is 2.0 + 14i along a, −1.9 + 13i along b and 1.9 + 14i along c."]}, "run_times": {"this_property": ["r²SCAN single point with independent-particle optics (14 atoms, 360 k-points, 180-point k-mesh for the optics, 176 bands, k·p interpolation between the k-points): 2.9 min on 4 vCPUs (AMD EPYC)."]}}